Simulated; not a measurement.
{"formula": "Y2Co3Si5", "space_group": "C2/c", "property": "Bader charges", "method": {"name": "r²SCAN, with Bader's analysis of the density", "program": "our DFT code", "known_error": "In our tests on over 100 crystals, our DFT code's and VASP's mean charges of an element differed by 0.01 e in the median, and by about 0.3 e at most, in perchlorates, where our DFT code's match a calculation with all the electrons."}, "notes": ["Sites are numbered by element in the order of the structure's list, and are given only where an element's atoms differ by 0.05 e or more.", "A Bader charge is not an oxidation state: in a salt it's usually smaller, and in an alloy it also counts how the atoms share the space.", "Our own script averages the atoms' charges, and gives any maximum of the density on a bond between two like atoms of a non-metal or metalloid to those atoms.", "Electrons between the atoms, as in an electride, count as an atom's unless the density has a maximum there.", "The remaining notes are on the crystal's structure and ground state.", "r²SCAN can give a metal moments that are too large, or that the real one lacks, and can choose the wrong order."], "caution": "The crystal's structure or ground state is in some doubt; see the notes after the results.", "values": {"mean_charges_e": {"Y": 1.67, "Co": -0.77, "Si": -0.2}, "charges_of_unlike_sites_e": {"Co1": -0.45, "Co2": -0.93, "Si1": 0.08, "Si2": -0.27, "Si3": -0.13, "Si4": -0.35}, "mean_basin_volumes_Å3": {"Y": 13.9, "Co": 14.2, "Si": 15.2}}, "structure": {"cell": {"a": 10.7, "b": 11.362, "c": 5.488, "beta": 118.67}, "sites": [["Y", "8f", 0.2344, 0.135, 0.2364], ["Co", "4e", 0, 0.5045, 0.25], ["Co", "8f", 0.0996, 0.1374, 0.6273], ["Si", "4e", 0, 0.0118, 0.25], ["Si", "4e", 0, 0.2676, 0.25], ["Si", "4e", 0, 0.7163, 0.25], ["Si", "8f", 0.1608, 0.4001, 0.1632]], "relaxed_in": "r²SCAN", "starting_structure": "a calculated one from the Materials Project"}, "ground_state": {"method": "r²SCAN", "program": "our DFT code", "energy_above_hull_meV_per_atom": 0, "magnetic_order": "antiferromagnetic", "kind_of_order_is_decided_in_this_method": false}, "notes_on_the_results": {"notes": ["The remaining notes are on the crystal's structure and ground state.", "The magnetic order is undecided, since the lowest states are too close to rank with confidence."]}, "run_times": {"this_property": ["Our DFT code, r²SCAN single point with Bader charges (40 atoms, 180 k-points, spin-polarised): 4.9 min on 16 vCPUs (AMD EPYC)."]}}